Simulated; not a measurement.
{"formula": "Rb4CoH6", "space_group": "Im-3m", "property": "Bader charges", "method": {"name": "r²SCAN, with Bader's analysis of the density", "program": "our DFT code", "known_error": "In our tests on over 100 crystals, our DFT code's and VASP's mean charges of an element differed by 0.01 e in the median, and by about 0.3 e at most, in perchlorates, where our DFT code's match a calculation with all the electrons."}, "notes": ["A Bader charge is not an oxidation state: in a salt it's usually smaller, and in an alloy it also counts how the atoms share the space.", "Our own script averages the atoms' charges, and gives any maximum of the density on a bond between two like atoms of a non-metal or metalloid to those atoms.", "Electrons between the atoms, as in an electride, count as an atom's unless the density has a maximum there.", "The remaining notes are on the crystal's structure and ground state.", "r²SCAN puts the magnetic metals Cr, Fe and Co too low in energy beside many of their compounds, so this crystal's energy above the hull may be too high."], "values": {"mean_charges_e": {"Rb": 0.66, "Co": 0.46, "H": -0.52}, "mean_basin_volumes_Å3": {"Rb": 41.4, "Co": 11.7, "H": 14.6}}, "structure": {"cell": {"a": 8.095}, "sites": [["Rb", "8c", 0.25, 0.25, 0.25], ["Co", "2a", 0, 0, 0], ["H", "12e", 0.194, 0, 0]], "relaxed_in": "r²SCAN", "starting_structure": "a calculated one, made by putting other elements into a structure from the Materials Project or the Crystallography Open Database and relaxing it with the learned potential PET-OMat"}, "ground_state": {"method": "r²SCAN", "program": "our DFT code", "energy_above_hull_meV_per_atom": 70, "magnetic_order": "none"}, "notes_on_the_results": {"notes": ["The remaining notes are on the crystal's structure and ground state.", "The ground state's Fermi level lies about 1.1 eV above a gap of about 0.3 eV, with 1 electron between them for every 11 atoms."]}, "run_times": {"this_property": ["Our DFT code, r²SCAN single point with Bader charges (11 atoms, 7×7×7 k-mesh): 11 s on 4 vCPUs (Intel Xeon)."]}}